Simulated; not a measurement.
{"formula": "VMn6Ge", "space_group": "P4/mmm", "property": "magnetocrystalline anisotropy and orbital moments", "method": {"name": "r²SCAN with spin–orbit coupling, in the projected form, by second variation, summed by tetrahedra, without the spins' canting", "program": "dft", "known_error": "On 20 ferromagnetic metals in our tests, given their measured structures and orders, it had the measured easy direction for 16 and the anisotropy constant within a factor of two for 10, but another order can reverse its sign. r²SCAN has no unique form for spins that can tilt. On 60 random magnets with small cells, in the DFT code but with smearing, older PAW data and coarser k-meshes, the spin–orbit part in its multicollinear form, which we trust less, differed from the projected form's by a median of 21%, and had the other sign for 6."}, "notes": ["The anisotropy is for 0 K, and includes the dipolar energy. We haven't tested the orbital moments against measurements.", "The remaining notes are on the crystal's structure and ground state.", "r²SCAN can give a metal moments that are too large, or that the real one lacks, and can choose the wrong order.", "r²SCAN's large moments on Mn made several metals' volumes over 5% too large in our tests."], "structure": {"cell": {"a": 4.289, "c": 6.269}, "sites": [["V", "1a", 0, 0, 0], ["Mn", "1b", 0, 0, 0.5], ["Mn", "1c", 0.5, 0.5, 0], ["Mn", "4i", 0, 0.5, 0.2425], ["Ge", "1d", 0.5, 0.5, 0.5]], "relaxed_in": "r²SCAN", "starting_structure": "a calculated one from the Open Quantum Materials Database"}, "values": {"anisotropy_constant_MJ_per_m3": -0.026, "anisotropy_energy_meV_per_magnetic_atom": -0.0027, "easy_plane_at_right_angles_to": "c", "direction_is_clear_of_the_k_point_error": true, "field_that_turns_it_out_of_the_plane_T": 0.16, "spin_magnetisation_T": 0.42, "orbital_moments_μB": {"spins along c": {"V": -0.023, "Mn1": 0.008, "Mn2": 0.007, "Mn3": 0.01}, "spins along a": {"V": -0.023, "Mn1": 0.01, "Mn2": 0.009, "Mn3": 0.011}}}, "ground_state": {"method": "r²SCAN", "program": "dft", "energy_above_hull_meV_per_atom": 36, "magnetic_order": "ferrimagnetic"}, "notes_on_the_results": {"notes": ["In the calculated order, spins are opposed in all of the Mn2–Mn3 pairs at 2.63 Å and in all of the Mn3–V pairs at 2.63 Å. An element's sites are numbered as they come in the structure. The real crystal's pattern can be another.", "Spin–orbit coupling is added to the collinear state by second variation. In r²SCAN the spin moments within atomic spheres are V −2.13, Mn1 −3.92, Mn2 −3.64, Mn3 3.56, Ge −0.14 μB. The magnetic atoms are taken to be those of V, Mn1, Mn2 and Mn3.", "The spins lie in the plane at right angles to c. Along c they cost 0.0027 meV per magnetic atom more, so K = −0.0265 MJ/m³, to within about 0.0123 from the k-points and how they are summed.", "In meV per magnetic atom, the energy along a less that along c is made of +0.0071 from spin–orbit coupling in second variation with smearing, +0.0001 from removing the smearing and −0.0099 from the dipolar fields between the atoms (without a sample's shape). Half the change in each element's spin–orbit energy is V +0.0021, Mn +0.0069, Ge −0.0021. That splits what two elements cause together equally between them, and would add up to the first part if second order were exact.", "Orbital moments are means over a site's atoms, projected on orthogonalised (Löwdin) atomic orbitals, in second variation, and positive where parallel to the atom's spin.", "As a magnet it has no easy axis, and so no magnetic hardness.", "The dipolar part is summed over the spin density of the run without spin–orbit coupling. It leaves out each atom's field on itself, taking an atom to be all the points that lie nearest to it. With touching spheres as the atoms, it would be −0.0100 meV per magnetic atom, in place of −0.0099.", "In its projected form, r²SCAN sees the spin density only along the direction that is being tested, so a tilt of the spins away from that direction has no exchange field. Symmetry lets the spins cant when they lie along some of these directions. The projected form leaves out the energy of that canting, which can exceed the whole anisotropy, and reverse its sign.", "The finest k-mesh has 3,456 points. The directions' energies are summed on it by tetrahedra, which have no smearing but converge more slowly with the k-mesh. The density, the spin and orbital moments and the elements' shares have a Gaussian smearing of 0.1 eV. The PAW data and the cutoff, of 528 eV, are the defaults of the DFT code."]}, "run_times": {"this_property": ["r²SCAN single point (8 atoms, 432 k-points, spin-polarised): 18 s on 4 vCPUs (Intel Xeon).", "NumPy and SciPy, dipolar sum over the spin density: 3 s on 4 vCPUs (Intel Xeon).", "r²SCAN single point with force-theorem magnetic anisotropy, continued from the converged state (8 atoms, 432 k-points, 3,456-point k-mesh for the non-self-consistent bands, spin-polarised): 3.1 min on 4 vCPUs (Intel Xeon).", "Together these used 14 vCPU-minutes."]}}